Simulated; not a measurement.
{"formula": "Zn2SnGeN4", "space_group": "Pmn2_1", "property": "piezoelectric response", "method": {"name": "r²SCAN, from the Berry phases and stresses of strained cells, the Born charges and the vibrations at Γ, at 0 K", "program": "dft", "known_error": "In our tests of r²SCAN on three crystals like wurtzite, d₃₃ was 2 to 20% from the measured one, and a soft crystal's coefficients, or those whose electrons' and atoms' parts largely cancel, can be much further off."}, "notes": ["The coefficients are the independent ones of one domain, in Voigt's notation, with x along a and y in the plane of a and b. e is for a held strain, and d for a free crystal.", "The values leave out spin–orbit coupling."], "structure": {"cell": {"a": 6.487, "b": 5.702, "c": 5.335}, "sites": [["Zn", "4b", 0.2492, 0.166, 0], ["Sn", "2a", 0, 0.3411, 0.5004], ["Ge", "2a", 0, 0.672, 0.0017], ["N", "2a", 0, 0.3608, 0.8885], ["N", "2a", 0, 0.6741, 0.3506], ["N", "4b", 0.2339, 0.8284, 0.8833]], "relaxed_in": "r²SCAN", "starting_structure": "a calculated one from the Alexandria database"}, "values": {"largest_longitudinal_e_C_per_m2": 0.83, "largest_longitudinal_d_pC_per_N": 3.6, "largest_shear_d_pC_per_N": 5.6, "size_of_hydrostatic_d_pC_per_N": 0.3, "largest_longitudinal_g_mV_m_per_N": 33.3, "largest_thickness_coupling_k2_percent": 2.0, "largest_shear_thickness_coupling_k2_percent": 3.0, "largest_clamped_film_e31f_C_per_m2": 0.73, "largest_harvesting_figure_GPa": 5.0, "e_C_per_m2": {"e15": -0.35, "e24": -0.35, "e31": -0.49, "e32": -0.49, "e33": 0.83}, "d_pC_per_N": {"d15": -4.8, "d24": -5.0, "d31": -1.8, "d32": -2.2, "d33": 3.6}, "elastic_constants_GPa": {"C11": 311, "C12": 118, "C13": 89.2, "C22": 283, "C23": 93.4, "C33": 329, "C44": 69.5, "C55": 71.6, "C66": 81.7}}, "ground_state": {"method": "r²SCAN", "program": "dft", "energy_above_hull_meV_per_atom": 11, "magnetic_order": "none"}, "notes_on_the_results": {"notes": ["The longitudinal e is largest in size along c, at +0.83 C/m². Of that, −0.82 comes from the electrons with the atoms held, and +1.65 from the atoms' shifts.", "A plate's most nearly longitudinal thickness vibration has a coupling k² of up to 2.0%, with the plate's normal along c. Along it, the static permittivity with the cell held is 11.8, and the stiffness against stretching is 329 GPa. A shear thickness vibration's k² is up to 3.0%, with the normal along (x, y, z) = (0.00, 0.55, 0.84). Its motion is along (x, y, z) = (0.00, 0.90, −0.43), with an e of 0.55 C/m² in size and a stiffness at zero field of 97.3 GPa. The static permittivity along that normal is 11.3.", "In a film that its substrate holds in the plane, the transverse coefficient e₃₁,f, which is the charge on its faces for a stretch in the plane, is up to 0.73 C/m² in size, with the film's normal along c. With that normal, e₃₁,f is −0.73 C/m² for a stretch along (x, y, z) = (0.00, 1.00, 0.00), against −0.71 for one across that. Of the −0.73, +0.70 comes from the electrons with the atoms held, and −1.43 from the atoms' shifts, to which the vibration at 465 cm⁻¹ (88% N, by kinetic energy) gives −1.03. The harvesting figure e₃₁,f²/ε is up to 5.0 GPa, with the normal along c, where the film's relative permittivity is 12.0.", "In size, the largest longitudinal d is 3.6 pC/N, along c. The largest voltage coefficient g of a plate with electrodes on its faces, which is d over the free crystal's permittivity, both along its normal, is 33.3 mV m/N, along c. The largest shear coefficient of any cut is 5.6 pC/N in size, with the field along (x, y, z) = (0.00, 0.51, 0.86), and the shear in a plane that contains the field. The hydrostatic coefficient, which is the polarisation that an equal pressure on all sides gives, is 0.3 pC/N in size. For a field along the polar axis, in whichever sense gives the larger result, the least of the three principal strain coefficients is −2.2 pC/N.", "The remaining notes are on the crystal's structure and ground state.", "At its size, the gap in r²SCAN is typically 20 to 40% too narrow, by our tests, and can be under half the real one."]}, "run_times": {"this_property": ["r²SCAN DFPT Γ-point phonons, permittivity and Born charges with their ground state (16 atoms, 120 k-points, 720-point k-mesh for the density and further k-points of its own for the field's response): 2.7 min on 16 vCPUs (AMD EPYC).", "r²SCAN single point with Berry-phase polarisation, 7 runs (16 atoms, 180 k-points): 51 to 88 s each on 4 vCPUs (AMD EPYC), summing to 9.1 min.", "Together these used 80 vCPU-minutes."]}}